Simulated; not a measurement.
{"formula": "Cs2NaFeCl6", "space_group": "Fm-3m", "property": "the electronic and static permittivities, Born charges and optical vibrations at Γ", "method": {"name": "the dielectric response, starting from the crystal as relaxed in r²SCAN0", "program": "our DFT code", "run_in": "r²SCAN, with HSE06's ε∞", "as_run": ["A magnet's response isn't set up here in r²SCAN0, so the crystal was relaxed again in r²SCAN. Its cell is then 0.3% larger, and its gap on the k-mesh is 1.68 eV."], "in_general": "Perturbation theory gives the electronic permittivity and, except in most magnets, the Born charges. Where it can't take the ground state's functional, another stands in. Harmonic vibrations give the ions' part. Against measurements, r²SCAN's electronic permittivity was typically 5% off (HSE06's 2%), at worst 31% high or 66% low, and the top frequency 3%. Across 120 crystals, r²SCAN's static permittivity was typically 4% off below 20, and 21% above. Our DFT code gives the electrons' response and force constants. A repeat uses VASP. Our own scripts take slopes where runs give only forces or Berry phases, impose symmetry and sum rules, find the modes, and apply Gonze and Lee's formulas.", "caveats": ["Our DFT code calculated the vibrations at Γ and the Born charges in r²SCAN, from the forces and the Berry phases with atoms moved, for the relaxed crystal, in its magnetic order and averaged over that order's domains. Perturbation theory here doesn't take that functional with spin, so the electronic permittivity is HSE06's, on the same structure. In our tests HSE06's electronic permittivity was 5% below the measured one in MnO, and 7 to 25% below PBEsol+U's in four oxides."]}, "notes": ["A magnet's response isn't set up here in r²SCAN0, so the crystal was relaxed again in r²SCAN. Its cell is then 0.3% larger, and its gap on the k-mesh is 1.68 eV.", "Our DFT code calculated the vibrations at Γ and the Born charges in r²SCAN, from the forces and the Berry phases with atoms moved, for the relaxed crystal, in its magnetic order and averaged over that order's domains. Perturbation theory here doesn't take that functional with spin, so the electronic permittivity is HSE06's, on the same structure. In our tests HSE06's electronic permittivity was 5% below the measured one in MnO, and 7 to 25% below PBEsol+U's in four oxides."], "structure": {"cell": {"a": 10.348}, "sites": [["Cs", "8c", 0.25, 0.25, 0.25], ["Na", "4a", 0, 0, 0], ["Fe", "4b", 0.5, 0.5, 0.5], ["Cl", "24e", 0.2688, 0, 0]], "relaxed_in": "r²SCAN0", "starting_structure": "a measured one from the Crystallography Open Database"}, "values": {"electronic_permittivity": "2.97 (in HSE06, on the structure from r²SCAN)", "static_permittivity": 7.8, "refractive_index": "1.722 (in HSE06, on the structure from r²SCAN)", "birefringence": "0 (in HSE06, on the structure from r²SCAN)", "lowest_optical_vibration_at_Γ_in_cm⁻¹": "53 (in r²SCAN)", "highest_vibration_at_Γ_without_the_longitudinal_shift_in_cm⁻¹": "288 (in r²SCAN)", "highest_vibration_at_Γ_with_the_longitudinal_shift_in_cm⁻¹": 294}, "notes_on_the_results": {"notes": ["Electronic permittivity ε∞, with the ions held: 2.97. Well below the gap and above the vibrations, the mean gives a refractive index of 1.722.", "Born charges in e, as means over directions: Cs +1.31, Na +1.46, Fe +3.26, Cl −1.22 (principal values −2.03, −0.82 and −0.82).", "Static permittivity, with the ions free and the cell held: 7.79. Of the 4.82 that the ions add to the mean, 2.59 comes from the vibration at 130 cm⁻¹ (kinetic energy 54% Na and 37% Cl), 1.25 from that at 69 cm⁻¹ (52% Cs, 31% Cl and 12% Fe) and 0.98 from that at 245 cm⁻¹ (63% Cl and 37% Fe). The polar vibrations' mean frequency, weighted by what each adds and taken over inverse squares, is 106 cm⁻¹.", "Optical vibrations at Γ, without the longitudinal shift, in cm⁻¹: 53 (×3), 58 (×3), 69* (×3), 110 (×3), 130* (×3), 160 (×3), 172 (×2), 190* (×3), 245* (×3), 288. Those marked * are infrared-active. The lowest one's kinetic energy is 99% Cs, and the highest one's 100% Cl. With the field that a long polar wave brings, the highest frequency in any direction is 294 cm⁻¹, and that vibration's kinetic energy is 56% Cl and 40% Fe.", "For comparison, the crystal was relaxed again and calculated wholly in PBEsol, with a U of 3.5 eV on Fe. Its volume there is 2.3% smaller. That gives a mean electronic permittivity of 3.40 and a static one of 8.59, with the lowest vibration at 47 cm⁻¹."]}, "run_times": {"this_calculation": ["Our DFT code, r²SCAN single point (20 atoms, 36 k-points, spin-polarised): 17 s on 4 vCPUs (AMD EPYC).", "Our DFT code, r²SCAN single point (20 atoms, 72 k-points, spin-polarised): 11 s on 16 vCPUs (Intel Xeon).", "Our DFT code, r²SCAN relaxation (20 atoms, 36 k-points, spin-polarised, 3 steps): 19 s on 16 vCPUs (Intel Xeon).", "Our DFT code, r²SCAN single point with band energies, 2 runs (20 atoms, 72 k-points, spin-polarised): 11 s (bands at 25 k-points) and 21 s (bands at 29 k-points) on 16 vCPUs.", "Our DFT code, r²SCAN finite-difference Γ-point phonons with their ground state (20 atoms, 36 k-points, spin-polarised): 8.0 min on 16 vCPUs (AMD EPYC).", "Our DFT code, r²SCAN single point with Berry-phase polarisation, 5 runs (20 atoms, 48 k-points, spin-polarised): 1.9 to 3.6 min each on 4 vCPUs (AMD EPYC), summing to 15 min.", "Our DFT code, r²SCAN single point with Berry-phase polarisation, 8 runs (20 atoms, 48 k-points, spin-polarised): 51 s to 3.4 min each on 16 vCPUs, summing to 14 min.", "Our DFT code, HSE06 single point (20 atoms, 8 k-points, spin-polarised): 25 s on 16 vCPUs (Intel Xeon).", "Our DFT code, HSE06 DFPT permittivity and Born charges with their ground state (20 atoms, 8 k-points, spin-polarised): 7.8 min on 32 vCPUs (AMD EPYC).", "Our DFT code, PBEsol+U single point, 2 runs (20 atoms, spin-polarised): 14 s (36 k-points) and 33 s (72 k-points) on 4 vCPUs (AMD EPYC).", "Our DFT code, PBEsol+U relaxation (20 atoms, 36 k-points, spin-polarised, 5 steps): 11 s on 16 vCPUs (Intel Xeon).", "Our DFT code, PBEsol+U single point with band energies, 2 runs (20 atoms, 72 k-points, spin-polarised): 11 s (bands at 29 k-points) and 18 s (bands at 34 k-points) on 16 vCPUs.", "Our DFT code, PBEsol+U DFPT Γ-point phonons, permittivity and Born charges with their ground state (20 atoms, 36 k-points, 144-point k-mesh for the field's response in a reduced basis, spin-polarised): 8.8 min on 16 vCPUs (AMD EPYC).", "Together these used 14 vCPU-hours."]}}